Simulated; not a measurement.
{"formula": "Ca3Ir2Ge3", "space_group": "Cmcm", "property": "plasma frequency and Fermi velocity", "method": {"name": "r²SCAN", "program": "The DFT code and BoltzTraP2 26.3.1", "known_error": "In our tests on 28 metals, its plasma frequencies missed the measured ones by 13% in the median and were mostly too high, most of all in the magnets Fe and FeSn, at 1.7 and 2.6 times the measured."}, "notes": ["BoltzTraP2 interpolated the bands from 804 irreducible k-points. The sums over the Fermi surface are at 300 K, without spin–orbit coupling. The plasma frequency is Drude's, unscreened. All electrons are taken to have one mean free path λ, which isn't calculated. Correlations that make electrons heavier are left out."], "values": {"plasma_frequency_eV": 3.01, "rms_fermi_velocity_1e5_m_per_s": 3.79, "resistivity_times_mean_free_path_1e-16_ohm_m2": 22.5, "lowest_plasma_frequency_eV": 1.53, "highest_plasma_frequency_eV": 4.27, "resistivity_times_mean_free_path_along_best_axis_1e-16_ohm_m2": 11.9, "resistivity_times_mean_free_path_along_worst_axis_1e-16_ohm_m2": 66.2}, "structure": {"cell": {"a": 4.314, "b": 10.747, "c": 14.493}, "sites": [["Ca", "4c", 0, 0.1351, 0.25], ["Ca", "8f", 0, 0.4251, 0.1101], ["Ir", "8f", 0, 0.2888, 0.6013], ["Ge", "4c", 0, 0.8322, 0.25], ["Ge", "8f", 0, 0.1406, 0.0385]], "relaxed_in": "r²SCAN", "starting_structure": "a calculated one from the Alexandria database"}, "ground_state": {"method": "r²SCAN", "program": "dft", "energy_above_hull_meV_per_atom": 25, "magnetic_order": "none"}, "notes_on_the_results": {"notes": ["The plasma frequency is 4.27 eV along a, 2.58 along c and 1.53 along b, with a root mean square of 3.01. On their own k-mesh, these sums have 0.51 states per eV and atom at the Fermi level.", "The resistivity times λ is 11.9 × 10⁻¹⁶ Ω m² along a, 29.2 along c and 66.2 along b, with a harmonic mean of 22.5."]}, "run_times": {"this_property": ["r²SCAN single point with band energies, 7 runs (16 atoms, 180 k-points): from 19 s (bands at 60 k-points) to 59 s (bands at 804 k-points) on 16 vCPUs (AMD EPYC), summing to 5.3 min.", "BoltzTraP2, band interpolation and Boltzmann transport, 4 runs (16 atoms, 10 bands): from 2 s (60 irreducible k-points) to 5 s (804 irreducible k-points) on 4 vCPUs (AMD EPYC), summing to 12 s.", "Together these used 86 vCPU-minutes."]}}